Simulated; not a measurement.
{"material": "amorphous Sm₀.₇Si₀.₃O₁.₆₅ on 4H-SiC", "family": "amorphous insulators on GaN and silicon carbide", "design": {"channel": "4H-SiC", "host": "Sm", "guest": "Si", "share": 0.3, "nitrogen": 0}, "what": "one periodic stack of amorphous Sm₀.₇Si₀.₃O₁.₆₅ and 4H-SiC(0001), with two interfaces", "formula": "Sm26C120H24O73Si131", "method": "Quenched from the melt with the learned potential PET-MAD, and partly relaxed in r²SCAN (our DFT code) with the channel's inner planes held. The barriers use this stack's line-up, HSE06 edges for the channel, and dielectric-dependent PBE0 edges for the vibrating glass. The channel is two mirrored halves, whose backs are capped with hydrogen and face each other across a gap.", "check_against_measurements": {"summary": "Barriers for holes were compared with 18 photoemission values from three groups, mostly of simple oxides on GaN. A change of insulator within one group's values was 0.63 eV off, against 1.03 eV for predicting no change, but among the metal oxides alone it was hardly better than predicting no change. Barriers for electrons failed the same check (1.6 eV off, no better than no change), and oxynitrides, the interface's own dipole and the other properties are unchecked.", "properties": {"barrier for holes": {"bar": "missed, with an error in a change of 0.63 eV, where 0.5 was allowed and predicting no change gives 1.03", "least_change_taken_as_resolved": "0.65 eV"}}, "failed": {"barrier for electrons": "an error in a change of 1.63 eV, against a bar of 0.50 and 1.60 for predicting no change"}}, "known_limit": "Against 12 measured cases on GaN and SiC, ten of this method's conduction edges were within about 0.8 eV, as often high as low. MgO's was about 3 eV too low, and that of an oxide of Al and Ti 1.5 eV too high. So a change in the barrier for electrons between insulators was no better than predicting none. Where our DFT code holds a lanthanide's 4f shell in the core, it uses pslibrary's PAW files with an added f projector. That projector was set by agreement with VASP, so a repeat in VASP isn't wholly independent.", "caveats": ["The learned potential treated Sm as Y. DFT has Sm with its 4f shell in the core, so the edges leave out any 4f levels.", "By our own rule, a cell is partly crystallised if its cations' strongest Bragg peak is over half a perfect crystal's. Glassy ones have 0.15 to 0.4 of it, and some lie between.", "The hybrid's gaps of these glasses can miss those of real films by about 2 eV either way. Silica's is 9.9 eV against a measured 8.9 (Afanas'ev and Stesmans, 2000), and MgO's barriers on GaN are 2.3 eV for holes and 0.1 for electrons, against a measured 1.2 and 2.8 (Supardan and colleagues, 2019)."], "quench_ps": 13.8, "partly_crystallised": false, "strongest_bragg_peak_of_the_cations": 0.288, "barriers_ev": {"electrons": 1.391, "holes": 1.576}, "r2scan_gap_at_one_k_point_ev": 0.394, "largest_force_left_ev_angstrom": 0.092, "structure_from_learned_potential": {"lattice_angstrom": [[9.228, 5.328, 0.0], [-9.228, 5.328, 0.0], [0.0, 0.0, 45.356]], "sites_fractional": [["Si", 0.0044, 0.5135, 0.6021], ["Si", 0.172, 0.8372, 0.6022], ["Si", 0.0082, 0.0076, 0.6042], ["Si", 0.1736, 0.3382, 0.6049], ["Si", 0.337, 0.6712, 0.6058], ["Si", 0.3383, 0.1741, 0.6051], ["Si", 0.5088, 0.508, 0.6067], ["Si", 0.6738, 0.8426, 0.6054], ["Si", 0.5004, 0.0046, 0.607], ["Si", 0.6715, 0.3387, 0.6069], ["Si", 0.8404, 0.6753, 0.6028], ["Si", 0.8407, 0.1727, 0.6073], ["C", 0.1742, 0.6729, 0.589], ["C", 0.3371, 0.006, 0.591], ["C", 0.1731, 0.1735, 0.5902], ["C", 0.3405, 0.5057, 0.5917], ["C", 0.5034, 0.8388, 0.5921], ["C", 0.5061, 0.3399, 0.5919], ["C", 0.6719, 0.6735, 0.5914], ["C", 0.8395, 0.0075, 0.591], ["C", 0.6707, 0.1707, 0.5928], ["C", 0.8335, 0.5043, 0.5901], ["C", 0.0058, 0.8389, 0.5895], ["C", 0.0051, 0.3413, 0.5921], ["Si", 0.1684, 0.6676, 0.548], ["Si", 0.3343, 0.0013, 0.549], ["Si", 0.1679, 0.168, 0.5488], ["Si", 0.3349, 0.5009, 0.5494], ["Si", 0.5005, 0.8345, 0.5496], ["Si", 0.5011, 0.3346, 0.5495], ["Si", 0.667, 0.6676, 0.5491], ["Si", 0.834, 0.0015, 0.5493], ["Si", 0.6672, 0.1671, 0.55], ["Si", 0.8324, 0.5, 0.5485], ["Si", 0.0007, 0.8342, 0.5482], ["Si", 0.0005, 0.3341, 0.5494], ["C", 0.1667, 0.5, 0.5349], ["C", 0.3333, 0.8333, 0.5349], ["C", 0.1667, 1.0, 0.5349], ["C", 0.3333, 0.3333, 0.5349], ["C", 0.5, 0.6667, 0.5349], ["C", 0.5, 0.1667, 0.5349], ["C", 0.6667, 0.5, 0.5349], ["C", 0.8333, 0.8333, 0.5349], ["C", 0.6667, 1.0, 0.5349], ["C", 0.8333, 0.3333, 0.5349], ["C", 0.0, 0.6667, 0.5349], ["C", 0.0, 0.1667, 0.5349], ["Si", 0.1667, 0.5, 0.4932], ["Si", 0.3333, 0.8333, 0.4932], ["Si", 0.1667, 1.0, 0.4932], ["Si", 0.3333, 0.3333, 0.4932], ["Si", 0.5, 0.6667, 0.4932], ["Si", 0.5, 0.1667, 0.4932], ["Si", 0.6667, 0.5, 0.4932], ["Si", 0.8333, 0.8333, 0.4932], ["Si", 0.6667, 1.0, 0.4932], ["Si", 0.8333, 0.3333, 0.4932], ["Si", 0.0, 0.6667, 0.4932], ["Si", 0.0, 0.1667, 0.4932], ["C", 0.1667, 0.6667, 0.4793], ["C", 0.3333, 0.0, 0.4793], ["C", 0.1667, 0.1667, 0.4793], ["C", 0.3333, 0.5, 0.4793], ["C", 0.5, 0.8333, 0.4793], ["C", 0.5, 0.3333, 0.4793], ["C", 0.6667, 0.6667, 0.4793], ["C", 0.8333, 0.0, 0.4793], ["C", 0.6667, 0.1667, 0.4793], ["C", 0.8333, 0.5, 0.4793], ["C", 0.0, 0.8333, 0.4793], ["C", 0.0, 0.3333, 0.4793], ["Si", 0.1667, 0.6667, 0.4376], ["Si", 0.3333, 0.0, 0.4376], ["Si", 0.1667, 0.1667, 0.4376], ["Si", 0.3333, 0.5, 0.4376], ["Si", 0.5, 0.8333, 0.4376], ["Si", 0.5, 0.3333, 0.4376], ["Si", 0.6667, 0.6667, 0.4376], ["Si", 0.8333, 0.0, 0.4376], ["Si", 0.6667, 0.1667, 0.4376], ["Si", 0.8333, 0.5, 0.4376], ["Si", 0.0, 0.8333, 0.4376], ["Si", 0.0, 0.3333, 0.4376], ["C", 1.0, 0.5, 0.4239], ["C", 0.1667, 0.8333, 0.4239], ["C", 0.0, 0.0, 0.4239], ["C", 0.1667, 0.3333, 0.4239], ["C", 0.3333, 0.6667, 0.4239], ["C", 0.3333, 0.1667, 0.4239], ["C", 0.5, 0.5, 0.4239], ["C", 0.6667, 0.8333, 0.4239], ["C", 0.5, 1.0, 0.4239], ["C", 0.6667, 0.3333, 0.4239], ["C", 0.8333, 0.6667, 0.4239], ["C", 0.8333, 0.1667, 0.4239], ["Si", 1.0, 0.5, 0.3821], ["Si", 0.1667, 0.8333, 0.3821], ["Si", 0.0, 0.0, 0.3821], ["Si", 0.1667, 0.3333, 0.3821], ["Si", 0.3333, 0.6667, 0.3821], ["Si", 0.3333, 0.1667, 0.3821], ["Si", 0.5, 0.5, 0.3821], ["Si", 0.6667, 0.8333, 0.3821], ["Si", 0.5, 1.0, 0.3821], ["Si", 0.6667, 0.3333, 0.3821], ["Si", 0.8333, 0.6667, 0.3821], ["Si", 0.8333, 0.1667, 0.3821], ["C", 0.1667, 0.6667, 0.3682], ["C", 0.3333, 0.0, 0.3682], ["C", 0.1667, 0.1667, 0.3682], ["C", 0.3333, 0.5, 0.3682], ["C", 0.5, 0.8333, 0.3682], ["C", 0.5, 0.3333, 0.3682], ["C", 0.6667, 0.6667, 0.3682], ["C", 0.8333, 0.0, 0.3682], ["C", 0.6667, 0.1667, 0.3682], ["C", 0.8333, 0.5, 0.3682], ["C", 0.0, 0.8333, 0.3682], ["C", 0.0, 0.3333, 0.3682], ["H", 0.1667, 0.6667, 0.3447], ["H", 0.3333, 0.0, 0.3447], ["H", 0.1667, 0.1667, 0.3447], ["H", 0.3333, 0.5, 0.3447], ["H", 0.5, 0.8333, 0.3447], ["H", 0.5, 0.3333, 0.3447], ["H", 0.6667, 0.6667, 0.3447], ["H", 0.8333, 0.0, 0.3447], ["H", 0.6667, 0.1667, 0.3447], ["H", 0.8333, 0.5, 0.3447], ["H", 0.0, 0.8333, 0.3447], ["H", 0.0, 0.3333, 0.3447], ["Si", 0.9955, 0.5005, 0.998], ["Si", 0.1657, 0.8359, 0.0077], ["Si", 0.9966, 0.9993, 0.0011], ["Si", 0.1617, 0.3312, 0.0013], ["Si", 0.3329, 0.6675, 0.0028], ["Si", 0.3239, 0.1718, 0.9986], ["Si", 0.4997, 0.5051, 0.0004], ["Si", 0.6642, 0.8337, 0.0015], ["Si", 0.5014, 0.0011, 0.9989], ["Si", 0.6641, 0.3318, 0.9975], ["Si", 0.8307, 0.6634, 0.9994], ["Si", 0.8278, 0.1623, 0.9981], ["C", 0.1646, 0.667, 0.0137], ["C", 0.3328, 0.0056, 0.0121], ["C", 0.1618, 0.1663, 0.0151], ["C", 0.3307, 0.4987, 0.0146], ["C", 0.4983, 0.8342, 0.0149], ["C", 0.4967, 0.3347, 0.0118], ["C", 0.6663, 0.6677, 0.0142], ["C", 0.8297, 0.9987, 0.0141], ["C", 0.6651, 0.1676, 0.0134], ["C", 0.8303, 0.4978, 0.0132], ["C", 0.9972, 0.8316, 0.0145], ["C", 0.9958, 0.3335, 0.0126], ["Si", 0.1658, 0.6659, 0.0563], ["Si", 0.3342, 0.0023, 0.0557], ["Si", 0.1661, 0.1671, 0.056], ["Si", 0.3333, 0.4994, 0.0561], ["Si", 0.5007, 0.8341, 0.0561], ["Si", 0.4997, 0.3338, 0.0547], ["Si", 0.6666, 0.6665, 0.0557], ["Si", 0.8323, 0.0002, 0.0556], ["Si", 0.6672, 0.1674, 0.0548], ["Si", 0.8322, 0.4985, 0.0549], ["Si", 0.999, 0.8327, 0.0565], ["Si", 0.9981, 0.3329, 0.0549], ["C", 0.1667, 0.5, 0.0693], ["C", 0.3333, 0.8333, 0.0693], ["C", 0.1667, 1.0, 0.0693], ["C", 0.3333, 0.3333, 0.0693], ["C", 0.5, 0.6667, 0.0693], ["C", 0.5, 0.1667, 0.0693], ["C", 0.6667, 0.5, 0.0693], ["C", 0.8333, 0.8333, 0.0693], ["C", 0.6667, 1.0, 0.0693], ["C", 0.8333, 0.3333, 0.0693], ["C", 0.0, 0.6667, 0.0693], ["C", 0.0, 0.1667, 0.0693], ["Si", 0.1667, 0.5, 0.111], ["Si", 0.3333, 0.8333, 0.111], ["Si", 0.1667, 1.0, 0.111], ["Si", 0.3333, 0.3333, 0.111], ["Si", 0.5, 0.6667, 0.111], ["Si", 0.5, 0.1667, 0.111], ["Si", 0.6667, 0.5, 0.111], ["Si", 0.8333, 0.8333, 0.111], ["Si", 0.6667, 1.0, 0.111], ["Si", 0.8333, 0.3333, 0.111], ["Si", 0.0, 0.6667, 0.111], ["Si", 0.0, 0.1667, 0.111], ["C", 0.1667, 0.6667, 0.1249], ["C", 0.3333, 0.0, 0.1249], ["C", 0.1667, 0.1667, 0.1249], ["C", 0.3333, 0.5, 0.1249], ["C", 0.5, 0.8333, 0.1249], ["C", 0.5, 0.3333, 0.1249], ["C", 0.6667, 0.6667, 0.1249], ["C", 0.8333, 0.0, 0.1249], ["C", 0.6667, 0.1667, 0.1249], ["C", 0.8333, 0.5, 0.1249], ["C", 0.0, 0.8333, 0.1249], ["C", 0.0, 0.3333, 0.1249], ["Si", 0.1667, 0.6667, 0.1665], ["Si", 0.3333, 0.0, 0.1665], ["Si", 0.1667, 0.1667, 0.1665], ["Si", 0.3333, 0.5, 0.1665], ["Si", 0.5, 0.8333, 0.1665], ["Si", 0.5, 0.3333, 0.1665], ["Si", 0.6667, 0.6667, 0.1665], ["Si", 0.8333, 0.0, 0.1665], ["Si", 0.6667, 0.1667, 0.1665], ["Si", 0.8333, 0.5, 0.1665], ["Si", 0.0, 0.8333, 0.1665], ["Si", 0.0, 0.3333, 0.1665], ["C", 1.0, 0.5, 0.1803], ["C", 0.1667, 0.8333, 0.1803], ["C", 0.0, 0.0, 0.1803], ["C", 0.1667, 0.3333, 0.1803], ["C", 0.3333, 0.6667, 0.1803], ["C", 0.3333, 0.1667, 0.1803], ["C", 0.5, 0.5, 0.1803], ["C", 0.6667, 0.8333, 0.1803], ["C", 0.5, 1.0, 0.1803], ["C", 0.6667, 0.3333, 0.1803], ["C", 0.8333, 0.6667, 0.1803], ["C", 0.8333, 0.1667, 0.1803], ["Si", 1.0, 0.5, 0.2221], ["Si", 0.1667, 0.8333, 0.2221], ["Si", 0.0, 0.0, 0.2221], ["Si", 0.1667, 0.3333, 0.2221], ["Si", 0.3333, 0.6667, 0.2221], ["Si", 0.3333, 0.1667, 0.2221], ["Si", 0.5, 0.5, 0.2221], ["Si", 0.6667, 0.8333, 0.2221], ["Si", 0.5, 1.0, 0.2221], ["Si", 0.6667, 0.3333, 0.2221], ["Si", 0.8333, 0.6667, 0.2221], ["Si", 0.8333, 0.1667, 0.2221], ["C", 0.1667, 0.6667, 0.236], ["C", 0.3333, 0.0, 0.236], ["C", 0.1667, 0.1667, 0.236], ["C", 0.3333, 0.5, 0.236], ["C", 0.5, 0.8333, 0.236], ["C", 0.5, 0.3333, 0.236], ["C", 0.6667, 0.6667, 0.236], ["C", 0.8333, 0.0, 0.236], ["C", 0.6667, 0.1667, 0.236], ["C", 0.8333, 0.5, 0.236], ["C", 0.0, 0.8333, 0.236], ["C", 0.0, 0.3333, 0.236], ["H", 0.1667, 0.6667, 0.2595], ["H", 0.3333, 0.0, 0.2595], ["H", 0.1667, 0.1667, 0.2595], ["H", 0.3333, 0.5, 0.2595], ["H", 0.5, 0.8333, 0.2595], ["H", 0.5, 0.3333, 0.2595], ["H", 0.6667, 0.6667, 0.2595], ["H", 0.8333, 0.0, 0.2595], ["H", 0.6667, 0.1667, 0.2595], ["H", 0.8333, 0.5, 0.2595], ["H", 0.0, 0.8333, 0.2595], ["H", 0.0, 0.3333, 0.2595], ["Sm", 0.5818, 0.2914, 0.7403], ["Sm", 0.0853, 0.5831, 0.854], ["O", 0.679, 0.3462, 0.6434], ["O", 0.7893, 0.8815, 0.7894], ["O", 0.8854, 0.3048, 0.91], ["O", 0.3168, 0.688, 0.7802], ["O", 0.6646, 0.3129, 0.8953], ["O", 0.4847, 0.0073, 0.6432], ["Sm", 0.0417, 0.7465, 0.7248], ["O", 0.7514, 0.3797, 0.7821], ["O", 0.9067, 0.2412, 0.7569], ["Sm", 0.8535, 0.9646, 0.9302], ["O", 0.8788, 0.8026, 0.9077], ["Sm", 0.7061, 0.5257, 0.676], ["O", 0.0339, 0.2324, 0.823], ["O", 0.7119, 0.7231, 0.6928], ["Sm", 0.3814, 0.4871, 0.868], ["O", 0.314, 0.4968, 0.8223], ["O", 0.5043, 0.7414, 0.7326], ["O", 0.0447, 0.8466, 0.682], ["O", 0.2997, 0.1883, 0.9632], ["O", 0.0181, 0.5322, 0.7452], ["Sm", 0.5514, 0.3955, 0.9224], ["O", 0.1464, 0.4185, 0.8794], ["O", 0.4956, 0.0956, 0.8468], ["O", 0.0745, 0.5088, 0.808], ["O", 0.5029, 0.9946, 0.9642], ["Si", 0.2344, 0.5341, 0.7956], ["O", 0.1639, 0.8241, 0.6392], ["O", 0.4832, 0.1097, 0.7043], ["Si", 0.3533, 0.1096, 0.8466], ["O", 0.8362, 0.6674, 0.9644], ["O", 0.5362, 0.405, 0.7071], ["O", 0.0677, 0.1612, 0.9187], ["O", 0.0112, 0.5535, 0.6375], ["O", 0.9153, 0.9793, 0.7231], ["O", 0.9126, 0.9539, 0.847], ["O", 0.188, 0.912, 0.9305], ["Sm", 0.6467, 0.141, 0.9299], ["Sm", 0.8711, 0.9399, 0.6745], ["Si", 0.7814, 0.9178, 0.8231], ["O", 0.8626, 0.6864, 0.64], ["O", 0.8755, 0.3478, 0.8541], ["Sm", 0.6688, 0.1543, 0.6723], ["O", 0.6807, 0.8461, 0.6412], ["Si", 0.3469, 0.7454, 0.9018], ["O", 0.2689, 0.7868, 0.7129], ["O", 0.345, 0.6618, 0.9668], ["O", 0.4339, 0.1576, 0.9194], ["O", 0.8383, 0.6671, 0.7499], ["Sm", 0.2706, 0.5891, 0.7345], ["Sm", 0.7332, 0.7937, 0.7429], ["O", 0.8489, 0.1769, 0.6436], ["Sm", 0.3484, 0.3441, 0.6742], ["Sm", 0.8583, 0.2677, 0.8028], ["O", 0.1795, 0.3403, 0.6413], ["Si", 0.2111, 0.2362, 0.9398], ["O", 0.3281, 0.3668, 0.9191], ["O", 0.3542, 0.7159, 0.8671], ["O", 0.6451, 0.9657, 0.6958], ["O", 0.0465, 0.3586, 0.7099], ["Sm", 0.9264, 0.6077, 0.7873], ["O", 0.918, 0.5561, 0.8908], ["O", 0.3419, 0.1796, 0.6414], ["Si", 0.2608, 0.0149, 0.778], ["O", 0.1854, 0.6586, 0.9137], ["Sm", 0.9604, 0.1822, 0.8677], ["O", 0.7288, 0.0242, 0.8963], ["Sm", 0.5667, 0.9435, 0.8587], ["O", 0.0204, 0.0099, 0.6393], ["O", 0.8182, 0.1425, 0.9626], ["O", 0.2123, 0.1333, 0.7673], ["O", 0.2534, 0.0062, 0.8746], ["O", 0.524, 0.5161, 0.6435], ["Si", 0.8281, 0.3806, 0.886], ["O", 0.9523, 0.5897, 0.6854], ["O", 0.4249, 0.0703, 0.7656], ["O", 0.3533, 0.2654, 0.8492], ["O", 0.2661, 0.0507, 0.8146], ["O", 0.5932, 0.5443, 0.8858], ["Sm", 0.1242, 0.4764, 0.6659], ["O", 0.6571, 0.3282, 0.9618], ["Sm", 0.2279, 0.2598, 0.8075], ["Sm", 0.8037, 0.7139, 0.8645], ["O", 0.1635, 0.3265, 0.9647], ["O", 0.7734, 0.3173, 0.716], ["O", 0.4196, 0.9217, 0.9044], ["O", 0.6453, 0.7858, 0.8422], ["O", 0.9407, 0.6581, 0.8349], ["Sm", 0.2849, 0.0105, 0.6742], ["O", 0.3268, 0.6641, 0.6421], ["O", 0.2145, 0.1553, 0.6999], ["O", 0.6422, 0.8157, 0.9639], ["O", 0.0133, 0.5206, 0.9627], ["O", 0.2129, 0.409, 0.7706], ["Sm", 0.4772, 0.9345, 0.7314], ["O", 0.7474, 0.055, 0.8276], ["O", 0.3201, 0.5219, 0.6922], ["O", 0.9964, 0.9928, 0.9663], ["Si", 0.314, 0.0036, 0.9077], ["Sm", 0.0984, 0.4273, 0.9271], ["Sm", 0.9956, 0.7081, 0.9299], ["O", 0.1394, 0.8507, 0.7703], ["Si", 0.0112, 0.7076, 0.6574], ["O", 0.4588, 0.695, 0.9171], ["Sm", 0.517, 0.7349, 0.6767], ["Si", 0.9271, 0.3636, 0.7325], ["O", 0.5036, 0.5362, 0.9632], ["Sm", 0.0871, 0.1821, 0.7343], ["Si", 0.4899, 0.6771, 0.9513]]}, "structure_after_r2scan": {"lattice_angstrom": [[9.228, 5.328, 0.0], [-9.228, 5.328, 0.0], [0.0, 0.0, 45.356]], "sites_fractional": [["Si", 0.0009, 0.5097, 0.5998], ["Si", 0.1677, 0.8314, 0.6011], ["Si", 0.0053, 0.0024, 0.6033], ["Si", 0.1727, 0.3323, 0.6024], ["Si", 0.3305, 0.6633, 0.6043], ["Si", 0.3349, 0.167, 0.6041], ["Si", 0.5043, 0.5031, 0.606], ["Si", 0.6712, 0.839, 0.6046], ["Si", 0.4965, 0.9967, 0.6059], ["Si", 0.6676, 0.3334, 0.6061], ["Si", 0.8356, 0.6686, 0.6024], ["Si", 0.8409, 0.1716, 0.6059], ["C", 0.1708, 0.6691, 0.5877], ["C", 0.3344, 0.0003, 0.5903], ["C", 0.1704, 0.1668, 0.5889], ["C", 0.3381, 0.5011, 0.5902], ["C", 0.5, 0.8329, 0.5913], ["C", 0.5027, 0.3353, 0.5915], ["C", 0.669, 0.6697, 0.5911], ["C", 0.8375, 0.0047, 0.5905], ["C", 0.6681, 0.1658, 0.5926], ["C", 0.8291, 0.4991, 0.5891], ["C", 0.0015, 0.8333, 0.589], ["C", 0.0043, 0.3389, 0.5909], ["Si", 0.1681, 0.6673, 0.5474], ["Si", 0.3337, 0.0001, 0.5487], ["Si", 0.1676, 0.1666, 0.5483], ["Si", 0.3349, 0.5003, 0.5489], ["Si", 0.4999, 0.8333, 0.5494], ["Si", 0.5005, 0.334, 0.5495], ["Si", 0.6666, 0.6669, 0.5491], ["Si", 0.8337, 0.0011, 0.5491], ["Si", 0.6667, 0.166, 0.5499], ["Si", 0.8313, 0.4992, 0.5481], ["Si", 1.0, 0.8333, 0.5481], ["Si", 0.0004, 0.3338, 0.5488], ["C", 0.1667, 0.5, 0.5349], ["C", 0.3333, 0.8333, 0.5349], ["C", 0.1667, 1.0, 0.5349], ["C", 0.3333, 0.3333, 0.5349], ["C", 0.5, 0.6667, 0.5349], ["C", 0.5, 0.1667, 0.5349], ["C", 0.6667, 0.5, 0.5349], ["C", 0.8333, 0.8333, 0.5349], ["C", 0.6667, 1.0, 0.5349], ["C", 0.8333, 0.3333, 0.5349], ["C", 0.0, 0.6667, 0.5349], ["C", 0.0, 0.1667, 0.5349], ["Si", 0.1667, 0.5, 0.4932], ["Si", 0.3333, 0.8333, 0.4932], ["Si", 0.1667, 1.0, 0.4932], ["Si", 0.3333, 0.3333, 0.4932], ["Si", 0.5, 0.6667, 0.4932], ["Si", 0.5, 0.1667, 0.4932], ["Si", 0.6667, 0.5, 0.4932], ["Si", 0.8333, 0.8333, 0.4932], ["Si", 0.6667, 1.0, 0.4932], ["Si", 0.8333, 0.3333, 0.4932], ["Si", 0.0, 0.6667, 0.4932], ["Si", 0.0, 0.1667, 0.4932], ["C", 0.1667, 0.6667, 0.4793], ["C", 0.3333, 0.0, 0.4793], ["C", 0.1667, 0.1667, 0.4793], ["C", 0.3333, 0.5, 0.4793], ["C", 0.5, 0.8333, 0.4793], ["C", 0.5, 0.3333, 0.4793], ["C", 0.6667, 0.6667, 0.4793], ["C", 0.8333, 0.0, 0.4793], ["C", 0.6667, 0.1667, 0.4793], ["C", 0.8333, 0.5, 0.4793], ["C", 0.0, 0.8333, 0.4793], ["C", 0.0, 0.3333, 0.4793], ["Si", 0.1667, 0.6667, 0.4376], ["Si", 0.3333, 0.0, 0.4376], ["Si", 0.1667, 0.1667, 0.4376], ["Si", 0.3333, 0.5, 0.4376], ["Si", 0.5, 0.8333, 0.4376], ["Si", 0.5, 0.3333, 0.4376], ["Si", 0.6667, 0.6667, 0.4376], ["Si", 0.8333, 0.0, 0.4376], ["Si", 0.6667, 0.1667, 0.4376], ["Si", 0.8333, 0.5, 0.4376], ["Si", 0.0, 0.8333, 0.4376], ["Si", 0.0, 0.3333, 0.4376], ["C", 1.0, 0.5, 0.4239], ["C", 0.1667, 0.8333, 0.4239], ["C", 0.0, 0.0, 0.4239], ["C", 0.1667, 0.3333, 0.4239], ["C", 0.3333, 0.6667, 0.4239], ["C", 0.3333, 0.1667, 0.4239], ["C", 0.5, 0.5, 0.4239], ["C", 0.6667, 0.8333, 0.4239], ["C", 0.5, 1.0, 0.4239], ["C", 0.6667, 0.3333, 0.4239], ["C", 0.8333, 0.6667, 0.4239], ["C", 0.8333, 0.1667, 0.4239], ["Si", 1.0, 0.5, 0.3821], ["Si", 0.1667, 0.8333, 0.3821], ["Si", 0.0, 0.0, 0.3821], ["Si", 0.1667, 0.3333, 0.3821], ["Si", 0.3333, 0.6667, 0.3821], ["Si", 0.3333, 0.1667, 0.3821], ["Si", 0.5, 0.5, 0.3821], ["Si", 0.6667, 0.8333, 0.3821], ["Si", 0.5, 1.0, 0.3821], ["Si", 0.6667, 0.3333, 0.3821], ["Si", 0.8333, 0.6667, 0.3821], ["Si", 0.8333, 0.1667, 0.3821], ["C", 0.1667, 0.6667, 0.3682], ["C", 0.3333, 0.0, 0.3682], ["C", 0.1667, 0.1667, 0.3682], ["C", 0.3333, 0.5, 0.3682], ["C", 0.5, 0.8333, 0.3682], ["C", 0.5, 0.3333, 0.3682], ["C", 0.6667, 0.6667, 0.3682], ["C", 0.8333, 0.0, 0.3682], ["C", 0.6667, 0.1667, 0.3682], ["C", 0.8333, 0.5, 0.3682], ["C", 0.0, 0.8333, 0.3682], ["C", 0.0, 0.3333, 0.3682], ["H", 0.1667, 0.6667, 0.3447], ["H", 0.3333, 0.0, 0.3447], ["H", 0.1667, 0.1667, 0.3447], ["H", 0.3333, 0.5, 0.3447], ["H", 0.5, 0.8333, 0.3447], ["H", 0.5, 0.3333, 0.3447], ["H", 0.6667, 0.6667, 0.3447], ["H", 0.8333, 0.0, 0.3447], ["H", 0.6667, 0.1667, 0.3447], ["H", 0.8333, 0.5, 0.3447], ["H", 0.0, 0.8333, 0.3447], ["H", 0.0, 0.3333, 0.3447], ["Si", 0.9936, 0.4953, 0.9985], ["Si", 0.1661, 0.8341, 0.0066], ["Si", 0.0054, 0.0035, 0.0008], ["Si", 0.1602, 0.3271, 0.0024], ["Si", 0.3302, 0.6638, 0.0029], ["Si", 0.3271, 0.1687, 0.9998], ["Si", 0.4968, 0.4995, 0.0011], ["Si", 0.6593, 0.8281, 0.0015], ["Si", 0.4982, 0.9962, 0.9995], ["Si", 0.6642, 0.3288, 0.9975], ["Si", 0.8293, 0.6662, 0.9993], ["Si", 0.8276, 0.1597, 0.9978], ["C", 0.1628, 0.6644, 0.0136], ["C", 0.3322, 0.0023, 0.0132], ["C", 0.1652, 0.1659, 0.0163], ["C", 0.3289, 0.4959, 0.0149], ["C", 0.4964, 0.8306, 0.0153], ["C", 0.4981, 0.3324, 0.0126], ["C", 0.6634, 0.6645, 0.0144], ["C", 0.8311, 0.9945, 0.0128], ["C", 0.6645, 0.1643, 0.0133], ["C", 0.8296, 0.4986, 0.0126], ["C", 0.9984, 0.8324, 0.014], ["C", 0.9943, 0.33, 0.0134], ["Si", 0.1656, 0.6658, 0.0563], ["Si", 0.3337, 0.0012, 0.0559], ["Si", 0.1665, 0.1667, 0.0565], ["Si", 0.333, 0.4989, 0.0561], ["Si", 0.5003, 0.8333, 0.0562], ["Si", 0.4999, 0.3334, 0.0549], ["Si", 0.666, 0.6658, 0.0558], ["Si", 0.8328, 0.9993, 0.055], ["Si", 0.6671, 0.1667, 0.0547], ["Si", 0.832, 0.4987, 0.0546], ["Si", 0.9995, 0.8331, 0.0562], ["Si", 0.9976, 0.3322, 0.0551], ["C", 0.1667, 0.5, 0.0693], ["C", 0.3333, 0.8333, 0.0693], ["C", 0.1667, 1.0, 0.0693], ["C", 0.3333, 0.3333, 0.0693], ["C", 0.5, 0.6667, 0.0693], ["C", 0.5, 0.1667, 0.0693], ["C", 0.6667, 0.5, 0.0693], ["C", 0.8333, 0.8333, 0.0693], ["C", 0.6667, 1.0, 0.0693], ["C", 0.8333, 0.3333, 0.0693], ["C", 0.0, 0.6667, 0.0693], ["C", 0.0, 0.1667, 0.0693], ["Si", 0.1667, 0.5, 0.111], ["Si", 0.3333, 0.8333, 0.111], ["Si", 0.1667, 1.0, 0.111], ["Si", 0.3333, 0.3333, 0.111], ["Si", 0.5, 0.6667, 0.111], ["Si", 0.5, 0.1667, 0.111], ["Si", 0.6667, 0.5, 0.111], ["Si", 0.8333, 0.8333, 0.111], ["Si", 0.6667, 1.0, 0.111], ["Si", 0.8333, 0.3333, 0.111], ["Si", 0.0, 0.6667, 0.111], ["Si", 0.0, 0.1667, 0.111], ["C", 0.1667, 0.6667, 0.1249], ["C", 0.3333, 0.0, 0.1249], ["C", 0.1667, 0.1667, 0.1249], ["C", 0.3333, 0.5, 0.1249], ["C", 0.5, 0.8333, 0.1249], ["C", 0.5, 0.3333, 0.1249], ["C", 0.6667, 0.6667, 0.1249], ["C", 0.8333, 0.0, 0.1249], ["C", 0.6667, 0.1667, 0.1249], ["C", 0.8333, 0.5, 0.1249], ["C", 0.0, 0.8333, 0.1249], ["C", 0.0, 0.3333, 0.1249], ["Si", 0.1667, 0.6667, 0.1665], ["Si", 0.3333, 0.0, 0.1665], ["Si", 0.1667, 0.1667, 0.1665], ["Si", 0.3333, 0.5, 0.1665], ["Si", 0.5, 0.8333, 0.1665], ["Si", 0.5, 0.3333, 0.1665], ["Si", 0.6667, 0.6667, 0.1665], ["Si", 0.8333, 0.0, 0.1665], ["Si", 0.6667, 0.1667, 0.1665], ["Si", 0.8333, 0.5, 0.1665], ["Si", 0.0, 0.8333, 0.1665], ["Si", 0.0, 0.3333, 0.1665], ["C", 1.0, 0.5, 0.1803], ["C", 0.1667, 0.8333, 0.1803], ["C", 0.0, 0.0, 0.1803], ["C", 0.1667, 0.3333, 0.1803], ["C", 0.3333, 0.6667, 0.1803], ["C", 0.3333, 0.1667, 0.1803], ["C", 0.5, 0.5, 0.1803], ["C", 0.6667, 0.8333, 0.1803], ["C", 0.5, 1.0, 0.1803], ["C", 0.6667, 0.3333, 0.1803], ["C", 0.8333, 0.6667, 0.1803], ["C", 0.8333, 0.1667, 0.1803], ["Si", 1.0, 0.5, 0.2221], ["Si", 0.1667, 0.8333, 0.2221], ["Si", 0.0, 0.0, 0.2221], ["Si", 0.1667, 0.3333, 0.2221], ["Si", 0.3333, 0.6667, 0.2221], ["Si", 0.3333, 0.1667, 0.2221], ["Si", 0.5, 0.5, 0.2221], ["Si", 0.6667, 0.8333, 0.2221], ["Si", 0.5, 1.0, 0.2221], ["Si", 0.6667, 0.3333, 0.2221], ["Si", 0.8333, 0.6667, 0.2221], ["Si", 0.8333, 0.1667, 0.2221], ["C", 0.1667, 0.6667, 0.236], ["C", 0.3333, 0.0, 0.236], ["C", 0.1667, 0.1667, 0.236], ["C", 0.3333, 0.5, 0.236], ["C", 0.5, 0.8333, 0.236], ["C", 0.5, 0.3333, 0.236], ["C", 0.6667, 0.6667, 0.236], ["C", 0.8333, 0.0, 0.236], ["C", 0.6667, 0.1667, 0.236], ["C", 0.8333, 0.5, 0.236], ["C", 0.0, 0.8333, 0.236], ["C", 0.0, 0.3333, 0.236], ["H", 0.1667, 0.6667, 0.2595], ["H", 0.3333, 0.0, 0.2595], ["H", 0.1667, 0.1667, 0.2595], ["H", 0.3333, 0.5, 0.2595], ["H", 0.5, 0.8333, 0.2595], ["H", 0.5, 0.3333, 0.2595], ["H", 0.6667, 0.6667, 0.2595], ["H", 0.8333, 0.0, 0.2595], ["H", 0.6667, 0.1667, 0.2595], ["H", 0.8333, 0.5, 0.2595], ["H", 0.0, 0.8333, 0.2595], ["H", 0.0, 0.3333, 0.2595], ["Sm", 0.5577, 0.2716, 0.7424], ["Sm", 0.0777, 0.5465, 0.8514], ["O", 0.6734, 0.3364, 0.6425], ["O", 0.7709, 0.7764, 0.7912], ["O", 0.8688, 0.2691, 0.9078], ["O", 0.296, 0.6501, 0.7792], ["O", 0.647, 0.2836, 0.8948], ["O", 0.4786, 0.9906, 0.6421], ["Sm", 0.0191, 0.7397, 0.7245], ["O", 0.7143, 0.3461, 0.7836], ["O", 0.8566, 0.2012, 0.7544], ["Sm", 0.8403, 0.9186, 0.9319], ["O", 0.8861, 0.7819, 0.9054], ["Sm", 0.7055, 0.5006, 0.6801], ["O", 0.9981, 0.1828, 0.822], ["O", 0.6974, 0.6996, 0.6905], ["Sm", 0.3747, 0.4621, 0.8671], ["O", 0.2843, 0.4616, 0.8214], ["O", 0.4752, 0.7052, 0.728], ["O", 0.0284, 0.8253, 0.6795], ["O", 0.3099, 0.1825, 0.9642], ["O", 0.9895, 0.4995, 0.7448], ["Sm", 0.5214, 0.3593, 0.9255], ["O", 0.1323, 0.3826, 0.8778], ["O", 0.4827, 0.0633, 0.8456], ["O", 0.0446, 0.4647, 0.8047], ["O", 0.4884, 0.9777, 0.9651], ["Si", 0.2066, 0.4937, 0.7935], ["O", 0.156, 0.8109, 0.6377], ["O", 0.474, 0.0901, 0.7052], ["Si", 0.3386, 0.0737, 0.8476], ["O", 0.8348, 0.6912, 0.9643], ["O", 0.5097, 0.3869, 0.7086], ["O", 0.0439, 0.1294, 0.9186], ["O", 0.0009, 0.545, 0.6351], ["O", 0.9144, 0.9154, 0.7276], ["O", 0.8765, 0.9079, 0.8454], ["O", 0.1755, 0.8804, 0.9323], ["Sm", 0.6365, 0.1108, 0.929], ["Sm", 0.8677, 0.923, 0.6749], ["Si", 0.747, 0.8465, 0.8204], ["O", 0.8533, 0.6713, 0.6394], ["O", 0.8473, 0.3014, 0.853], ["Sm", 0.6633, 0.1357, 0.672], ["O", 0.6777, 0.8485, 0.6403], ["Si", 0.3346, 0.7139, 0.9017], ["O", 0.2551, 0.7806, 0.7127], ["O", 0.3358, 0.652, 0.9667], ["O", 0.4185, 0.1221, 0.9189], ["O", 0.7867, 0.5918, 0.7415], ["Sm", 0.2332, 0.561, 0.7313], ["Sm", 0.696, 0.7381, 0.7412], ["O", 0.8601, 0.1901, 0.6424], ["Sm", 0.334, 0.3252, 0.6732], ["Sm", 0.816, 0.22, 0.8027], ["O", 0.1767, 0.3236, 0.6381], ["Si", 0.1769, 0.188, 0.9441], ["O", 0.292, 0.323, 0.9213], ["O", 0.3425, 0.6835, 0.867], ["O", 0.655, 0.9525, 0.6977], ["O", 0.0095, 0.3183, 0.7091], ["Sm", 0.8931, 0.5777, 0.7859], ["O", 0.9039, 0.5202, 0.8888], ["O", 0.3377, 0.1637, 0.6401], ["Si", 0.2445, 0.9784, 0.7801], ["O", 0.1722, 0.6265, 0.9122], ["Sm", 0.9458, 0.1401, 0.8696], ["O", 0.7157, 0.9808, 0.8959], ["Sm", 0.5542, 0.9037, 0.8565], ["O", 0.0169, 0.0031, 0.6382], ["O", 0.8203, 0.1388, 0.9626], ["O", 0.206, 0.1012, 0.7672], ["O", 0.2394, 0.9666, 0.8753], ["O", 0.5131, 0.5098, 0.6426], ["Si", 0.8085, 0.3452, 0.8847], ["O", 0.9606, 0.5753, 0.6842], ["O", 0.4085, 0.0329, 0.7688], ["O", 0.3398, 0.2294, 0.8503], ["O", 0.2436, 0.0097, 0.8165], ["O", 0.5815, 0.5151, 0.8888], ["Sm", 0.0761, 0.4245, 0.6628], ["O", 0.6582, 0.3217, 0.9619], ["Sm", 0.2032, 0.2197, 0.8085], ["Sm", 0.7901, 0.67, 0.864], ["O", 0.1518, 0.3044, 0.9666], ["O", 0.7526, 0.3109, 0.7133], ["O", 0.4057, 0.8883, 0.9049], ["O", 0.6112, 0.7203, 0.8409], ["O", 0.9293, 0.6221, 0.834], ["Sm", 0.2755, 0.9881, 0.6741], ["O", 0.3101, 0.6472, 0.6398], ["O", 0.1791, 0.1239, 0.6981], ["O", 0.6274, 0.8023, 0.964], ["O", 0.0045, 0.5035, 0.9631], ["O", 0.185, 0.3677, 0.769], ["Sm", 0.471, 0.9133, 0.7333], ["O", 0.6985, 0.9721, 0.8159], ["O", 0.2848, 0.4942, 0.6891], ["O", 0.0366, 0.0227, 0.9654], ["Si", 0.2993, 0.9675, 0.9087], ["Sm", 0.0856, 0.3904, 0.9267], ["Sm", 0.9817, 0.6681, 0.9301], ["O", 0.1178, 0.8175, 0.7719], ["Si", 0.0041, 0.6892, 0.6555], ["O", 0.446, 0.6645, 0.9172], ["Sm", 0.4971, 0.7104, 0.6738], ["Si", 0.8959, 0.3344, 0.7314], ["O", 0.4946, 0.5232, 0.9639], ["Sm", 0.0622, 0.1458, 0.7357], ["Si", 0.4772, 0.6598, 0.9519]]}, "definitions": "The barrier for holes is the channel's valence edge less the insulator's, and that for electrons is the insulator's conduction edge less the channel's. By our own rule, the glass's valence edge passes over one filled level for every 20 anions, which in oxides usually puts it 0.2 to 0.7 eV under the highest, and with nitrogen can put it further. Its conduction edge passes over up to as many empty levels that are spread over fewer than ten atoms.", "run_times": ["r²SCAN and HSE06 on the channel's crystal in our DFT code (8 atoms): 8 s on 16 vCPUs (Intel Xeon).", "melt, quench and vibrations of the glass with PET-MAD, 6 runs (98 atoms): 965 to 2,039 s each on 4 vCPUs (AMD EPYC, Intel Xeon).", "r²SCAN relaxation of the glass in our DFT code, 6 runs (98 atoms): 148 to 1,023 s each on 16 vCPUs (Intel Xeon).", "levels of the glass in our DFT code, once with HSE06 and twice with dielectric-dependent PBE0, 6 runs (98 atoms): 251 to 638 s each on 16 vCPUs (Intel Xeon).", "melt and quench of the insulator on the channel with PET-MAD, 10 runs (278 atoms): 823 to 2,029 s each on 16 vCPUs (AMD EPYC, Intel Xeon).", "r²SCAN relaxation of the stack in our DFT code, 10 runs (374 atoms): 211 to 710 s each on 16 vCPUs (Intel Xeon)."]}